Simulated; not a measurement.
{"material": "amorphous Be₀.₉Si₀.₁O₁.₁ on Si", "family": "amorphous insulators on silicon, germanium and other cubic channels", "design": {"channel": "Si", "host": "Be", "guest": "Si", "share": 0.1, "nitrogen": 0}, "what": "one cell of amorphous Be₀.₉Si₀.₁O₁.₁", "formula": "Be62O76Si7", "method": "Quenched from the melt with the learned potential PET-MAD, which also gave the vibrations, and relaxed with its cell in r²SCAN (our DFT code). The gap with vibrations is from one snapshot, so its difference from the gap at rest is noisy. A gap is at Γ. It passes over one filled level for every 20 anions, and up to as many empty ones that are spread over fewer than ten atoms. The optical permittivity is from r²SCAN in VASP.", "check_against_measurements": {"summary": "This method failed its check, against internal photoemission from one group on 12 channels and photoemission from seven groups on silicon. Between channels, a change in the insulator's conduction edge over the channel's valence edge was 0.68 eV off (root mean square), where 0.5 was allowed and predicting no change gives 0.70. A change of insulator was 0.69 eV off for electrons, against 0.64, and 0.87 for holes, against 0.92. Without silica, both were about twice as far off as predicting no change. Against internal photoemission, the conduction edges of insulators other than silica lay 0.5 eV too low on silicon, on average, and 0.5 eV too high on germanium. Barriers for holes were 0.7 eV too high on average, and Al₂O₃'s and HfO₂'s on silicon 0.9 to 2.3 eV too high. Nine of the alloy channels weren't compared, SiGe among them. The channel's gap, which the barrier for electrons subtracts, is unchecked, as are the density, the permittivity and the bonds.", "properties": {}}, "caveats": ["By our own rule, a cell is partly crystallised if its cations' strongest Bragg peak is over half a perfect crystal's. Glassy ones have 0.15 to 0.4 of it, and some lie between.", "The hybrid's gaps of these glasses can miss those of real films by about 2 eV either way. Silica's is 9.9 eV against a measured 8.9 (Afanas'ev and Stesmans, 2000)."], "quench_ps": 14.4, "partly_crystallised": false, "density_g_cm3": 2.35, "optical_permittivity_zz": 2.575, "gap_ev": {"r2scan": 5.572, "hse06": 6.721, "dielectric_dependent_pbe0": 8.854, "dielectric_dependent_pbe0_with_vibrations": 8.331}, "cations": {"Be": {"anions_around": 3.403, "median_bond_angstrom": 1.593}, "Si": {"anions_around": 4.0, "median_bond_angstrom": 1.635}}, "largest_force_left_ev_angstrom": 0.031, "structure_from_learned_potential": {"lattice_angstrom": [[11.149, 0.0, 0.0], [0.0, 11.149, 0.0], [0.0, 0.0, 11.149]], "sites_fractional": [["O", 0.305, 0.5712, 0.7682], ["O", 0.3731, 0.7714, 0.3905], ["O", 0.845, 0.667, 0.7293], ["Be", 0.7509, 0.9092, 0.9643], ["O", 0.9558, 0.3143, 0.7218], ["O", 0.2899, 0.9488, 0.2325], ["O", 0.2357, 0.4179, 0.6114], ["O", 0.0447, 0.2048, 0.9852], ["O", 0.687, 0.9871, 0.2007], ["O", 0.3007, 0.0803, 0.811], ["Be", 0.9161, 0.4662, 0.0323], ["O", 0.7989, 0.4169, 0.3019], ["O", 0.3912, 0.9256, 0.6402], ["Be", 0.3557, 0.7859, 0.6653], ["Be", 0.8403, 0.3688, 0.6589], ["O", 0.6101, 0.7934, 0.4713], ["O", 0.4537, 0.5375, 0.4272], ["Be", 0.5739, 0.0606, 0.9028], ["O", 0.5124, 0.6028, 0.9867], ["Be", 0.6432, 0.8981, 0.7533], ["Be", 0.3628, 0.649, 0.4642], ["O", 0.1938, 0.2844, 0.1704], ["Si", 0.5465, 0.2788, 0.0103], ["Si", 0.9086, 0.2224, 0.0266], ["O", 0.8091, 0.6529, 0.4417], ["Be", 0.887, 0.981, 0.863], ["Be", 0.2586, 0.0496, 0.9414], ["Be", 0.0855, 0.771, 0.6416], ["O", 0.6328, 0.3836, 0.9537], ["Be", 0.0266, 0.8277, 0.266], ["Si", 0.511, 0.5209, 0.2931], ["O", 0.416, 0.5579, 0.1931], ["Be", 0.3229, 0.228, 0.1419], ["Be", 0.4034, 0.1926, 0.801], ["O", 0.6402, 0.5907, 0.2805], ["O", 0.0035, 0.7488, 0.1639], ["O", 0.6942, 0.6097, 0.8764], ["Be", 0.041, 0.9708, 0.7158], ["O", 0.4324, 0.6769, 0.6082], ["Be", 0.6067, 0.0304, 0.3132], ["Be", 0.5836, 0.5115, 0.8897], ["Be", 0.1306, 0.7033, 0.4409], ["Be", 0.3618, 0.0303, 0.3256], ["Be", 0.7738, 0.5567, 0.5353], ["O", 0.3452, 0.8029, 0.8262], ["Be", 0.8541, 0.8079, 0.7237], ["Be", 0.1396, 0.3239, 0.2862], ["O", 0.1503, 0.6983, 0.8948], ["O", 0.7442, 0.9904, 0.4167], ["O", 0.0419, 0.5414, 0.0474], ["O", 0.6746, 0.803, 0.0304], ["O", 0.6796, 0.0344, 0.9785], ["O", 0.1982, 0.1924, 0.5974], ["O", 0.881, 0.4655, 0.8935], ["O", 0.0824, 0.055, 0.1578], ["Be", 0.5454, 0.2381, 0.2618], ["O", 0.5802, 0.3622, 0.5627], ["Be", 0.7622, 0.5289, 0.2336], ["Be", 0.2785, 0.9568, 0.5642], ["O", 0.8372, 0.5709, 0.1203], ["O", 0.9611, 0.0644, 0.7771], ["Be", 0.27, 0.836, 0.3107], ["Be", 0.4862, 0.8454, 0.4027], ["Be", 0.3292, 0.3847, 0.964], ["Si", 0.3838, 0.6067, 0.0596], ["Be", 0.9027, 0.3564, 0.2388], ["Be", 0.4318, 0.5793, 0.7131], ["Be", 0.0272, 0.7577, 0.8707], ["Be", 0.9698, 0.2127, 0.4038], ["Be", 0.9876, 0.4132, 0.8133], ["O", 0.6363, 0.9844, 0.6236], ["O", 0.2838, 0.512, 0.9981], ["O", 0.9194, 0.7028, 0.9416], ["Be", 0.7049, 0.093, 0.104], ["O", 0.6214, 0.7691, 0.7099], ["O", 0.5254, 0.9706, 0.8102], ["Be", 0.7957, 0.9271, 0.2916], ["O", 0.3157, 0.3344, 0.8292], ["O", 0.8392, 0.4368, 0.5397], ["O", 0.2157, 0.9293, 0.988], ["Be", 0.7593, 0.3619, 0.87], ["Be", 0.9444, 0.0063, 0.1137], ["O", 0.3989, 0.2849, 0.4896], ["Be", 0.5751, 0.7004, 0.5961], ["Be", 0.2209, 0.992, 0.1203], ["O", 0.0246, 0.7226, 0.5303], ["O", 0.6074, 0.2119, 0.1246], ["O", 0.8324, 0.234, 0.9011], ["O", 0.2723, 0.1252, 0.0543], ["O", 0.2261, 0.3545, 0.3945], ["O", 0.0544, 0.1051, 0.4093], ["O", 0.4141, 0.3256, 0.0558], ["Be", 0.0398, 0.0383, 0.2902], ["Be", 0.1623, 0.0936, 0.4976], ["O", 0.8985, 0.3482, 0.1006], ["Be", 0.7021, 0.6557, 0.7337], ["O", 0.0059, 0.8347, 0.7489], ["O", 0.5205, 0.4917, 0.7646], ["Be", 0.7078, 0.7013, 0.3585], ["Be", 0.8388, 0.6078, 0.8599], ["O", 0.5069, 0.1829, 0.9055], ["O", 0.2175, 0.7552, 0.6559], ["Be", 0.9284, 0.1993, 0.7948], ["Be", 0.347, 0.2766, 0.362], ["Be", 0.1478, 0.5594, 0.9526], ["Si", 0.2412, 0.4409, 0.7557], ["Be", 0.4987, 0.2549, 0.5845], ["O", 0.0061, 0.3132, 0.3156], ["O", 0.3251, 0.7345, 0.0637], ["Be", 0.6278, 0.6883, 0.9726], ["Be", 0.3889, 0.9307, 0.7898], ["O", 0.4689, 0.1622, 0.6775], ["O", 0.1375, 0.8032, 0.3447], ["Be", 0.6211, 0.4446, 0.6705], ["Be", 0.8909, 0.7342, 0.5152], ["Be", 0.2647, 0.2958, 0.5425], ["Si", 0.9511, 0.6551, 0.0775], ["O", 0.1533, 0.9894, 0.6372], ["O", 0.1158, 0.4644, 0.8296], ["O", 0.2251, 0.6027, 0.4524], ["Si", 0.7026, 0.9014, 0.527], ["O", 0.7786, 0.8996, 0.8137], ["Be", 0.2205, 0.4729, 0.4784], ["O", 0.8266, 0.8448, 0.5799], ["Be", 0.2678, 0.8042, 0.9598], ["O", 0.6227, 0.1641, 0.3506], ["Be", 0.6831, 0.8495, 0.1587], ["O", 0.8525, 0.1266, 0.1208], ["O", 0.8385, 0.2237, 0.4438], ["O", 0.897, 0.9447, 0.9949], ["O", 0.6602, 0.5805, 0.6113], ["Be", 0.5064, 0.0265, 0.6678], ["O", 0.7454, 0.7965, 0.2688], ["O", 0.7298, 0.3793, 0.737], ["Be", 0.7382, 0.1393, 0.4139], ["O", 0.2785, 0.0278, 0.4493], ["Be", 0.2172, 0.1028, 0.6973], ["Be", 0.4965, 0.3973, 0.4597], ["O", 0.3929, 0.1882, 0.2655], ["O", 0.4921, 0.9695, 0.3526], ["Be", 0.2441, 0.7025, 0.7871], ["Be", 0.8145, 0.3628, 0.4293], ["O", 0.5278, 0.3762, 0.3091], ["O", 0.9367, 0.9429, 0.2659], ["Be", 0.1375, 0.1788, 0.0904]]}, "structure_after_r2scan": {"lattice_angstrom": [[10.986, 0.095, 0.013], [0.095, 11.397, 0.072], [0.013, 0.072, 11.125]], "sites_fractional": [["O", 0.3003, 0.5744, 0.756], ["O", 0.3783, 0.7667, 0.3845], ["O", 0.8467, 0.6694, 0.7308], ["Be", 0.7486, 0.9068, 0.9663], ["O", 0.9575, 0.3115, 0.7264], ["O", 0.2906, 0.9471, 0.2367], ["O", 0.2312, 0.4183, 0.6061], ["O", 0.0435, 0.2038, 0.9824], ["O", 0.6835, 0.9868, 0.1992], ["O", 0.2796, 0.1176, 0.8135], ["Be", 0.9168, 0.4635, 0.0331], ["O", 0.7974, 0.4139, 0.3029], ["O", 0.3943, 0.9137, 0.6456], ["Be", 0.3519, 0.7813, 0.6272], ["Be", 0.8422, 0.3668, 0.6596], ["O", 0.6107, 0.7955, 0.4753], ["O", 0.4546, 0.5326, 0.4261], ["Be", 0.5722, 0.0618, 0.9022], ["O", 0.5124, 0.607, 0.9914], ["Be", 0.6463, 0.8957, 0.7523], ["Be", 0.3659, 0.6436, 0.4555], ["O", 0.1881, 0.2855, 0.1661], ["Si", 0.5461, 0.2793, 0.0059], ["Si", 0.9066, 0.2231, 0.028], ["O", 0.8138, 0.6514, 0.4424], ["Be", 0.8814, 0.9821, 0.8657], ["Be", 0.2623, 0.0606, 0.9384], ["Be", 0.0849, 0.7734, 0.6445], ["O", 0.63, 0.3862, 0.953], ["Be", 0.0243, 0.8235, 0.262], ["Si", 0.5149, 0.517, 0.2929], ["O", 0.4151, 0.5495, 0.1942], ["Be", 0.3225, 0.2343, 0.1392], ["Be", 0.3966, 0.1996, 0.7996], ["O", 0.642, 0.591, 0.2807], ["O", 0.9943, 0.7379, 0.1706], ["O", 0.6949, 0.6113, 0.8792], ["Be", 0.0399, 0.973, 0.7253], ["O", 0.4348, 0.6748, 0.599], ["Be", 0.6025, 0.0316, 0.311], ["Be", 0.5827, 0.5163, 0.8927], ["Be", 0.1307, 0.7039, 0.4388], ["Be", 0.3566, 0.0112, 0.3406], ["Be", 0.777, 0.5545, 0.5342], ["O", 0.3546, 0.7871, 0.8476], ["Be", 0.8554, 0.8079, 0.7251], ["Be", 0.1375, 0.3259, 0.283], ["O", 0.1436, 0.6904, 0.8869], ["O", 0.7469, 0.9897, 0.4161], ["O", 0.0424, 0.5387, 0.0475], ["O", 0.6704, 0.804, 0.0321], ["O", 0.6796, 0.0329, 0.9772], ["O", 0.1886, 0.1969, 0.5845], ["O", 0.8811, 0.4647, 0.8944], ["O", 0.0842, 0.0542, 0.1545], ["Be", 0.5456, 0.2403, 0.2594], ["O", 0.5765, 0.3631, 0.57], ["Be", 0.761, 0.5233, 0.2329], ["Be", 0.2753, 0.9636, 0.5842], ["O", 0.8344, 0.5646, 0.1199], ["O", 0.9543, 0.0652, 0.7817], ["Be", 0.2718, 0.827, 0.3014], ["Be", 0.4907, 0.841, 0.4014], ["Be", 0.3323, 0.3935, 0.9578], ["Si", 0.3817, 0.6071, 0.0636], ["Be", 0.9013, 0.3528, 0.2391], ["Be", 0.431, 0.5831, 0.7095], ["Be", 0.0232, 0.7538, 0.8703], ["Be", 0.9687, 0.2077, 0.4033], ["Be", 0.9883, 0.4101, 0.8153], ["O", 0.6354, 0.9823, 0.6239], ["O", 0.2861, 0.5182, 0.9942], ["O", 0.9153, 0.7007, 0.9447], ["Be", 0.7037, 0.0923, 0.1018], ["O", 0.6159, 0.7688, 0.7134], ["O", 0.5269, 0.9681, 0.8131], ["Be", 0.7949, 0.9263, 0.29], ["O", 0.3235, 0.347, 0.8235], ["O", 0.8414, 0.4342, 0.5388], ["O", 0.2337, 0.9368, 0.9883], ["Be", 0.7581, 0.365, 0.8714], ["Be", 0.9448, 0.0061, 0.1107], ["O", 0.3983, 0.2868, 0.4877], ["Be", 0.5787, 0.7025, 0.5944], ["Be", 0.229, 0.9981, 0.1205], ["O", 0.0275, 0.7248, 0.5326], ["O", 0.6092, 0.212, 0.1202], ["O", 0.8276, 0.2372, 0.904], ["O", 0.2766, 0.1271, 0.058], ["O", 0.2255, 0.3621, 0.3881], ["O", 0.0529, 0.0993, 0.4041], ["O", 0.4122, 0.3279, 0.0502], ["Be", 0.0408, 0.0332, 0.2862], ["Be", 0.161, 0.0945, 0.493], ["O", 0.8985, 0.3461, 0.1013], ["Be", 0.7015, 0.6566, 0.7362], ["O", 0.0048, 0.8373, 0.7502], ["O", 0.5218, 0.501, 0.7668], ["Be", 0.7147, 0.6977, 0.354], ["Be", 0.8406, 0.6071, 0.8614], ["O", 0.5078, 0.1847, 0.9019], ["O", 0.2198, 0.7658, 0.6588], ["Be", 0.9274, 0.1992, 0.801], ["Be", 0.3482, 0.284, 0.3585], ["Be", 0.1461, 0.56, 0.9476], ["Si", 0.2408, 0.4459, 0.7494], ["Be", 0.4963, 0.2553, 0.5865], ["O", 0.0045, 0.3096, 0.3186], ["O", 0.3207, 0.7328, 0.0805], ["Be", 0.6284, 0.6892, 0.9758], ["Be", 0.4211, 0.8841, 0.7869], ["O", 0.4661, 0.1596, 0.6763], ["O", 0.1385, 0.7983, 0.3386], ["Be", 0.6207, 0.4478, 0.6729], ["Be", 0.891, 0.732, 0.5192], ["Be", 0.259, 0.299, 0.5364], ["Si", 0.9485, 0.6491, 0.0793], ["O", 0.1527, 0.9995, 0.651], ["O", 0.1155, 0.4634, 0.8275], ["O", 0.2262, 0.604, 0.4513], ["Si", 0.7024, 0.9024, 0.5254], ["O", 0.7777, 0.897, 0.8148], ["Be", 0.219, 0.4755, 0.4739], ["O", 0.8258, 0.8422, 0.5803], ["Be", 0.2911, 0.8152, 0.9737], ["O", 0.6212, 0.1607, 0.3482], ["Be", 0.678, 0.8515, 0.1596], ["O", 0.8523, 0.1255, 0.1202], ["O", 0.8358, 0.2212, 0.4464], ["O", 0.8965, 0.9419, 0.9964], ["O", 0.6633, 0.583, 0.6116], ["Be", 0.5051, 0.0276, 0.6726], ["O", 0.7417, 0.799, 0.2705], ["O", 0.731, 0.3828, 0.7378], ["Be", 0.7373, 0.1366, 0.4141], ["O", 0.2783, 0.0208, 0.4602], ["Be", 0.2023, 0.1215, 0.6987], ["Be", 0.4988, 0.3955, 0.4605], ["O", 0.397, 0.2057, 0.2601], ["O", 0.4928, 0.9663, 0.3582], ["Be", 0.2495, 0.7061, 0.7921], ["Be", 0.8153, 0.3592, 0.4306], ["O", 0.5399, 0.3769, 0.3112], ["O", 0.9376, 0.9396, 0.2608], ["Be", 0.138, 0.1791, 0.089]]}, "run_times": ["r²SCAN and HSE06 on the channel's crystal in our DFT code (8 atoms): 26 s on 16 vCPUs (Intel Xeon).", "melt, quench and vibrations of the glass with PET-MAD, 6 runs (145 atoms): 2,583 to 5,007 s each on 4 vCPUs (AMD EPYC).", "r²SCAN relaxation of the glass in our DFT code, 6 runs (145 atoms): 66 to 202 s each on 16 vCPUs (AMD EPYC).", "levels of the glass in our DFT code, once with HSE06 and twice with dielectric-dependent PBE0, 6 runs (145 atoms): 202 to 421 s each on 16 vCPUs (AMD EPYC, Intel Xeon).", "melt and quench of the insulator on the channel with PET-MAD, 10 runs (264 atoms): 854 to 2,635 s each on 16 vCPUs (AMD EPYC, Intel Xeon).", "r²SCAN relaxation of the stack in our DFT code, 10 runs (264 atoms): 91 to 209 s each on 16 vCPUs (AMD EPYC, Intel Xeon)."]}